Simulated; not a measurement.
{"material": "amorphous Al₅₂Zr₂₀Si₁₉Mg₉ oxide", "nominal_atomic_percent": {"Al": 19.62, "Mg": 3.4, "O": 62.26, "Si": 7.17, "Zr": 7.55}, "how_its_cells_were_made": "The learned potential PET-MAD-S 1.6 cooled 6 melts of about 102 atoms (starting temperature 3000 to 3500 K) at 66 to 77 K/ps, with its pressure corrected to DFT's, to 45% of their starting temperature, and then to 300 K in a few ps. VASP, in r²SCAN+rVV10 without spin, then relaxed each glass's atoms and volume at 0 K. Springs kept the hot anions from pairing. So fast a quench leaves more disorder than a real glass has, and the composition may really crystallise or unmix.", "cell": "Number 4 of 6. One cell's values scatter about the glass's.", "atoms_in_the_cell": {"Al": 20, "Mg": 4, "O": 64, "Si": 7, "Zr": 8}, "structure": {"method": "A learned potential's quench, last relaxed in r²SCAN+rVV10 by our DFT code.", "cubic_cell_side_angstrom": 10.698, "positions_angstrom": {"Al": [[6.9, 3.07, 7.42], [9.18, 3.71, 4.31], [8.78, 3.39, 1.54], [6.55, 2.7, 4.23], [1.22, 3.87, 3.27], [7.46, 7.64, 4.67], [10.35, 6.53, 3.62], [8.93, 3.48, 9.22], [4.74, 9.0, 10.06], [0.91, 0.88, 5.04], [8.35, 0.7, 0.34], [3.51, 9.61, 2.75], [5.02, 1.38, 9.65], [9.84, 6.2, 0.63], [8.07, 6.2, 7.69], [5.6, 0.2, 1.61], [5.14, 3.31, 1.64], [4.6, 2.15, 6.53], [3.59, 9.74, 5.62], [6.43, 8.72, 7.19]], "Mg": [[2.4, 0.51, 9.82], [8.61, 0.43, 3.29], [4.6, 6.07, 0.74], [3.35, 2.02, 3.91]], "O": [[6.08, 2.99, 5.91], [0.68, 1.54, 6.66], [9.77, 10.5, 1.08], [1.75, 10.09, 5.51], [4.04, 0.78, 5.63], [1.39, 1.5, 0.5], [4.17, 10.53, 9.37], [4.98, 1.66, 0.76], [10.48, 3.39, 8.34], [3.26, 6.81, 2.0], [7.32, 0.43, 1.74], [9.77, 6.14, 7.4], [2.69, 0.47, 2.95], [0.42, 7.0, 10.15], [5.22, 8.18, 8.33], [0.41, 7.45, 4.89], [5.24, 10.33, 3.3], [9.61, 5.01, 9.97], [6.92, 3.67, 1.61], [6.77, 0.83, 9.8], [3.59, 8.51, 4.17], [1.64, 6.91, 7.83], [2.57, 3.37, 2.06], [1.35, 9.55, 10.45], [5.54, 9.43, 5.75], [7.5, 4.24, 4.21], [5.45, 2.24, 8.1], [6.0, 6.92, 3.97], [8.91, 2.46, 3.07], [3.45, 4.93, 8.51], [7.59, 7.22, 8.99], [1.24, 4.35, 6.62], [7.34, 10.16, 7.47], [8.86, 5.17, 1.69], [8.81, 2.46, 0.01], [0.15, 3.51, 1.67], [8.86, 7.76, 0.39], [5.11, 2.55, 3.28], [10.51, 4.78, 3.93], [3.62, 7.48, 10.14], [3.46, 3.26, 5.88], [6.51, 6.55, 0.75], [8.59, 6.78, 3.69], [5.0, 5.08, 2.54], [4.47, 4.2, 0.11], [0.32, 6.7, 1.94], [3.34, 2.27, 9.38], [7.06, 1.01, 4.59], [1.78, 9.01, 2.25], [3.1, 8.59, 6.87], [6.47, 8.97, 10.55], [8.18, 2.03, 8.03], [7.64, 4.49, 8.14], [3.62, 5.95, 6.02], [9.0, 10.69, 9.45], [9.5, 3.23, 5.92], [1.81, 4.1, 10.32], [1.37, 2.41, 4.26], [10.52, 0.23, 3.78], [2.4, 4.96, 4.18], [7.32, 7.33, 6.43], [7.61, 9.33, 4.23], [10.49, 9.04, 7.93], [4.34, 9.6, 1.14]], "Si": [[1.49, 3.07, 0.89], [7.77, 0.53, 8.54], [2.65, 4.62, 5.77], [6.31, 10.27, 4.53], [0.13, 3.03, 6.78], [3.35, 3.85, 9.69], [7.32, 7.62, 10.53]], "Zr": [[1.9, 7.67, 0.82], [10.21, 9.06, 9.84], [1.01, 8.4, 6.46], [7.05, 5.54, 2.61], [0.42, 5.46, 8.58], [0.85, 0.08, 2.04], [3.63, 6.96, 7.95], [4.02, 6.48, 3.83]]}}, "density": {"method": "The volume that VASP's r²SCAN+rVV10 gave after the learned potential's quench.", "known_error": "It was 4% from the measured density (root mean square) in 45 oxide glasses and dense films.", "g_per_cm3": 3.51}, "thermal_conductivity": {"method": "Calculated by the harmonic theory of Allen and Feldman, in r²SCAN+rVV10 without spin, by our plane-wave PAW DFT code. That relaxed the cell's atoms again at its volume, to 0.003 eV/Å, and found its force constants by perturbation theory, at 500 eV and Γ. They were interpolated to 4×4×4 wavevectors, with the long-ranged forces of the Born charges. A mode's diffusivity sums its couplings to the others by the heat flux, and we gave that sum's delta function a Gaussian's standard deviation of 1.4 meV, which is four spacings of the lower half of the modes. The modes have Bose–Einstein statistics, and the structure is frozen at every temperature. Anharmonicity, the long free paths of sound waves, any electrons' heat and a film's interfaces are left out.", "known_error": "It usually reads low, and it failed its check on films. For about 55 bulk oxide glasses at room temperature, it gave a median 0.8 of the measured value, and 0.65 to 1.1 for eight in ten. About a quarter of those were measured as diffusivities, which we multiplied by our own heat capacities. For 19 oxide and nitride films the median was 0.8 too, but that range was 0.5 to 1.6, and it predicted the changes between one laboratory's films no better than assuming none. In–Zn and In–Ga–Zn oxides read 0.45 to 0.75, and no oxide of Hf or Zr could be checked. Other temperatures are nearly unchecked, and the cold values can be much lower still, as Si₃N₄'s was at 100 K.", "at_300_k_w_per_m_k": 1.1, "along_x_y_and_z_at_300_k_w_per_m_k": [1.16, 1.06, 1.1], "by_temperature_w_per_m_k": {"100 K": 0.473, "150 K": 0.707, "200 K": 0.882, "250 K": 1.01, "300 K": 1.1, "400 K": 1.22, "500 K": 1.29, "600 K": 1.34}}, "dielectric_response": {"method": "Perturbation theory in r²SCAN+rVV10 by our DFT code, on a shifted 2×2×2 mesh, with the ions' part from the harmonic modes at Γ. One soft mode can dominate that part in a cell.", "known_error": "These weren't themselves checked against measurements. In 356 oxide cells both constants were a median 2% above those of a method in VASP, whose static constant erred by about 25% against measured oxides. That one was 1.6 to 1.8 times too high for five of nine films with much La or Zr, and only 0.4 to 0.6 of the four highest measured constants, those of Nb₂O₅, SrTa₂O₆, LaLuO₃ and a bismuth borate.", "electronic_dielectric_constant": 3.06, "static_dielectric_constant": 10.5, "mean_born_charges_e": {"Al": 2.86, "Mg": 2.08, "O": -1.95, "Si": 3.25, "Zr": 4.54}}, "run_times": ["r²SCAN+rVV10 relaxation, perturbation theory with a field and Allen–Feldman sums in our DFT code (103 atoms): 484 s on 16 vCPUs (AMD EPYC)."]}